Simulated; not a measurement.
{"property": "how strain changes a hop's barrier", "host": "4H-SiC", "formula": "SiC", "defect": "an interstitial P", "symbol": "P_i", "method": "Plane-wave PAW DFT, in a supercell of 160 sites with one k-point away from Γ, Gaussian smearing of 0.01 eV and no symmetry, at 0 K and without vibrations, dispersion or spin–orbit coupling. The starts are the lowest form and the highest saddle of the lowest path for long-range travel that a search with elastic bands had found in r²SCAN, without strain and with an older build. r²SCAN relaxed the atoms to 0.005 eV/Å without strain, and to 0.01 at each strain of the series. The saddle, to twice those forces, came from a minimum-mode search that tested its curvature and order once but not its ends, and was mostly followed by relaxations across that mode and our own Newton steps along it. HSE06 and PBEsol each moved the atoms again, without strain. Each method has its own lattice and elastic constants, and its cutoff's middle is 450 eV in r²SCAN, 390 eV in HSE06 and 390 eV in PBEsol. Each relaxed cell was searched for lower electronic states. A strained one starts from the unstrained structure and magnetic order, so another form may come lower under strain. Dipoles come from the stress less the perfect supercell's, averaged over the defect's own symmetry. Charged formation energies have Kumagai and Oba's correction, with r²SCAN's static permittivity and its slope in the strain. Their dipoles take the band edge's own slope, in place of the program's estimated offset. A barrier is a plain difference of energies.", "known_error": "This kind missed its check against measurements. The main methods missed five measured migration volumes, all small, by 93% of their mean size on average. Only one was in a host with a gap, germanium, where r²SCAN has the right sign but over twice the size. No saddle's anisotropy was checked. A migration volume can depend on the supercell's size, mostly in oxides and Ge. In r²SCAN a larger supercell changed 13 of 77 migration volumes by over 10% and 0.5 Å³, with a median of 19% among those. Ten of them were among the 32 in oxides, and two among the five in Ge.", "definitions": "Strain and stress are positive in tension. The conventional cell's a lies along x and its b in the plane of x and y, and tensors are listed as xx, yy, zz, yz, xz and xy. The elastic dipole is minus the formation energy's slope in the strain, with the atoms' chemical potentials fixed. The relaxation volume is that energy's slope in the pressure, where 1 Å³ is 6.24 meV/GPa. It's the crystal's change of volume at a fixed number of sites. An atom's listed neighbours are only its nearest, and may leave out bonds that are over about a tenth longer. A charged defect's values depend on where its electrons go, and have the Fermi level tied to the valence band's top unless they name the conduction band. Where a strain splits either edge, dipoles and slopes take its mean. The barrier is the saddle's energy over the lowest form's, which needn't lie beside it, and leaves out the defect's formation. The migration dipole is the saddle's less the mean over the lowest form's orientations, and a positive migration volume means that pressure raises the barrier. Under biaxial strain the crystal is a film on the named plane with a free face, and under uniaxial stress a bar along the named direction with free sides, both by linear elasticity. Slopes are for the printed orientation under each equivalent plane or direction. The series takes at each sign the one that lowers the energy most, as if the defect could turn, and does so for the form and the saddle separately, so it gives the easiest copy of this hop, which needn't be enough for long-range travel. The barrier's slopes hold only while a strain splits the lowest form's orientations by less than kT.", "notes": ["In its lowest form the added P has taken a site of C, and the lattice nearby has made room for the C that it ousted.", "Another form lay within 0.15 eV of the lowest, and could fall below it under strain.", "This charge needn't be the stable one at a given Fermi level.", "The series changes the barrier by more than the margin at which the search met another saddle on this path. No such rival was strained, so at the larger strains this needn't be the barrier to travel.", "Without strain, one such path runs only within one plane, or any equivalent one, and the search found none as low that spreads further."], "host_crystal": {"space_group": "P6_3mc", "a_b_c_Å": {"r²SCAN": [3.078, 3.078, 10.077], "HSE06": [3.073, 3.073, 10.056], "PBEsol": [3.078, 3.078, 10.075]}, "volume_per_atom_Å3": {"r²SCAN": 10.33, "HSE06": 10.28, "PBEsol": 10.33}, "bulk_modulus_GPa": {"r²SCAN": 227, "HSE06": 233, "PBEsol": 222}, "elastic_constants_in_r²SCAN_GPa": {"C11": 524, "C12": 108, "C13": 51, "C33": 573, "C44": 172, "C66": 208}, "band_gap_eV": {"r²SCAN": 2.61, "HSE06": 3.15, "PBEsol": 2.12}, "gap_under_pressure_meV_per_GPa": {"r²SCAN": 2.2, "HSE06": 2.4, "PBEsol": 1.1}}, "lowest_form": {"charge": 3, "net_spin_μB": 0, "structure_in_r²SCAN": {"point_group_within_0.1_Å": "1", "in_words": "One P has 4 Si at 2.14 to 2.17 Å, and lies on a site of C, which in the perfect crystal has 4 neighbours at a mean 1.89 Å. One C has 1 C at 1.26 Å and 2 Si at 1.89 to 1.91 Å, and lies 0.55 Å from a site of C, which in the perfect crystal has 4 neighbours at a mean 1.89 Å. One C has 1 C at 1.26 Å and 2 Si at 1.83 to 1.84 Å, and lies 0.71 Å from a site of C, which in the perfect crystal has 4 neighbours at a mean 1.89 Å. The host's other largest moves are Si by 0.47 Å, Si by 0.37 Å and Si by 0.31 Å.", "nearest_atoms_Å": ["C -0.06 1.07 -0.35", "C -1.00 0.66 0.38", "P 1.05 -1.73 -0.03", "Si -0.78 -1.09 0.87", "Si -2.32 1.89 0.75", "Si 1.32 1.91 0.64", "Si -0.40 0.92 -2.22", "Si 2.84 -0.76 0.70", "Si 1.07 -1.78 -2.19", "Si 1.06 -3.78 0.68"]}, "Bader_charges_and_volumes_in_r²SCAN": "P -2.14 e and 21.8 Å³; C -0.99 e and 11.1 Å³; C -1.10 e and 10.8 Å³; the perfect host's C -2.89 e and 16.4 Å³; the perfect host's Si +2.89 e and 4.2 Å³", "elastic_dipole_eV": {"r²SCAN": [41.1, 34.8, 28.1, -2.1, -4.7, 3.5], "HSE06": [40.7, 34.6, 28.5, -2.0, -4.6, 3.4], "PBEsol": [40.1, 33.5, 26.3, -1.6, -4.2, 3.0]}, "relaxation_volume_Å3": {"r²SCAN": 24.5, "HSE06": 23.8, "PBEsol": 24.0}, "relaxation_volume_with_the_Fermi_level_at_the_conduction_band_Å3": {"r²SCAN": 25.6, "HSE06": 25.0, "PBEsol": 24.6}}, "saddle": {"charge": 3, "net_spin_μB": 0, "structure_in_r²SCAN": {"point_group_within_0.1_Å": "1", "in_words": "One P lies between the sites, with 3 C at 1.76 to 1.81 Å and 3 Si at 2.14 to 2.17 Å. The host's other largest moves are Si by 0.48 Å, Si by 0.36 Å and Si by 0.32 Å.", "nearest_atoms_Å": ["P 0.00 0.00 0.00", "C -0.60 1.29 1.03", "C 0.88 -1.28 0.93", "C 0.89 0.44 -1.52", "Si -0.91 -0.61 1.84", "Si -0.87 1.43 -1.37", "Si 0.88 -1.61 -1.16"]}, "Bader_charges_and_volumes_in_r²SCAN": "P +1.10 e and 9.0 Å³", "elastic_dipole_eV": {"r²SCAN": [24.1, 21.1, 11.4, 0.9, 2.8, 3.0], "HSE06": [23.4, 20.5, 10.9, 0.9, 2.6, 2.9], "PBEsol": [23.8, 21.5, 10.0, 0.8, 2.1, 2.3]}, "relaxation_volume_Å3": {"r²SCAN": 13.3, "HSE06": 12.6, "PBEsol": 13.3}, "relaxation_volume_with_the_Fermi_level_at_the_conduction_band_Å3": {"r²SCAN": 14.4, "HSE06": 13.7, "PBEsol": 13.8}}, "hop": {"largest_moves_between_its_ends": "P by (-0.7, 1.2, 0.0) Å, Si by (-0.2, 0.0, 1.2) Å and Si by (0.1, 0.2, -1.2) Å", "migration_dipole_eV": {"r²SCAN": [-13.9, -16.9, -16.7, 0.9, 2.8, 3.0], "HSE06": [-14.3, -17.2, -17.6, 0.9, 2.6, 2.9], "PBEsol": [-13.0, -15.3, -16.3, 0.8, 2.1, 2.3]}, "migration_volume_Å3": {"r²SCAN": -11.2, "HSE06": -11.3, "PBEsol": -10.7}, "slopes_of_the_barrier": {"meV_per_%_of_biaxial_strain": {"(0 0 1)": {"r²SCAN": 278, "HSE06": 280, "PBEsol": 248}}, "meV_per_%_of_strain_under_uniaxial_stress": {"[1 0 0]": {"r²SCAN": 93, "HSE06": 93, "PBEsol": 83}, "[1 1 0]": {"r²SCAN": 89, "HSE06": 89, "PBEsol": 80}, "[0 1 0]": {"r²SCAN": 152, "HSE06": 150, "PBEsol": 128}}}, "classical_rates_with_an_assumed_prefactor_of_1e13_per_s": {"at_400_°C": {"log10_of_hops_per_s": {"r²SCAN": 1.8, "HSE06": 3.8, "PBEsol": 5.5}, "factor_at_1_GPa_of_pressure": {"r²SCAN": 3.3, "HSE06": 3.4, "PBEsol": 3.2}, "range_of_the_methods_in_decades": 3.6}, "at_1000_°C": {"log10_of_hops_per_s": {"r²SCAN": 7.1, "HSE06": 8.1, "PBEsol": 9.0}, "factor_at_1_GPa_of_pressure": {"r²SCAN": 1.9, "HSE06": 1.9, "PBEsol": 1.8}, "range_of_the_methods_in_decades": 1.9}}}, "agreement_of_the_methods": "Each of the defect's volumes and slopes has 3 methods. Of the 9 that aren't close to zero, they agree on every sign, and their range is a median 6% of the largest size. With r²SCAN in a supercell of 320 sites with its own shape and k-point, the migration volume is -11.0 Å³ against -11.2, which differs by 2% of the host's volume per atom. Its dipole's components change by up to 0.5 eV and its principal values by 0.5, of at most 19.2.", "series_in_r²SCAN": {"hydrostatic_pressure": {"volume_change_%": [-1.5, 0.0, 1.5], "pressure_GPa": [3.51, 0.0, -3.3], "lowest_form": {"mean_distance_from_P_to_its_4_nearest_Si_Å": [2.147, 2.157, 2.166]}, "saddle": {"mean_distance_from_P_to_its_3_nearest_C_Å": [1.786, 1.793, 1.801]}, "barrier_eV": [1.249, 1.724]}, "biaxial_strain_on_(0 0 1)": {"strain_%": [-2.0, -1.0, 0.0, 1.0, 2.0], "stress_GPa": [-13.58, -6.51, 0.0, 5.98, 11.45], "volume_change_per_unit_strain": 1.82, "lowest_form": {"mean_distance_from_P_to_its_4_nearest_Si_Å": [2.135, 2.146, 2.157, 2.168, 2.18]}, "saddle": {"mean_distance_from_P_to_its_3_nearest_C_Å": [1.786, 1.785, 1.793, 1.802, 1.812]}, "barrier_eV": [0.936, 1.215, 1.77, 2.05]}, "uniaxial_stress_along_[1 0 0]_unless_another_is_named": {"strain_%": [-1.0, 0.0, 1.0], "stress_GPa": [-5.12, 0.0, 4.86], "volume_change_per_unit_strain": 0.73, "lowest_form": {"direction": ["[0 1 0]", null, "[1 0 0]"], "mean_distance_from_P_to_its_4_nearest_Si_Å": [2.153, 2.157, 2.164]}, "saddle": {"direction": ["[0 1 0]", null, "[1 1 0]"], "mean_distance_from_P_to_its_3_nearest_C_Å": [1.785, 1.793, 1.795]}, "barrier_eV": [1.393, 1.625]}}, "run_times": ["r²SCAN relaxation and search for lower states of the perfect supercell, in the DFT code (160 atoms): 68 s on 8 vCPUs (AMD EPYC).", "r²SCAN relaxation and search for lower states, in the DFT code (161 atoms): 132 s on 8 vCPUs (AMD EPYC).", "r²SCAN relaxations and searches for lower states under strain of the perfect supercell, in the DFT code, 5 runs (160 atoms): 83 to 167 s each on 8 vCPUs (AMD EPYC).", "r²SCAN relaxations and searches for lower states under strain, in the DFT code (161 atoms): 630 s on 8 vCPUs (AMD EPYC).", "r²SCAN saddle search and search for lower states, in the DFT code (161 atoms): 333 s on 8 vCPUs (AMD EPYC).", "r²SCAN saddle searches and searches for lower states under strain, in the DFT code (161 atoms): 1,737 s on 8 vCPUs (AMD EPYC).", "HSE06 relaxation and search for lower states of the perfect supercell, in the DFT code (160 atoms): 23 s on one H100.", "HSE06 relaxation and search for lower states, in the DFT code (161 atoms): 19 s on one H200.", "HSE06 saddle search and search for lower states, in the DFT code (161 atoms): 21 s on one H200.", "PBEsol relaxation and search for lower states of the perfect supercell, in the DFT code (160 atoms): 33 s on 8 vCPUs (AMD EPYC).", "PBEsol relaxation and search for lower states, in the DFT code (161 atoms): 49 s on 8 vCPUs (AMD EPYC).", "PBEsol saddle search and search for lower states, in the DFT code (161 atoms): 65 s on 8 vCPUs (AMD EPYC).", "r²SCAN relaxation and search for lower states of the perfect supercell, in the DFT code (320 atoms): 109 s on 16 vCPUs (AMD EPYC).", "r²SCAN relaxation and search for lower states, in the DFT code (321 atoms): 180 s on 16 vCPUs (AMD EPYC).", "r²SCAN saddle search and search for lower states, in the DFT code (321 atoms): 205 s on 16 vCPUs (AMD EPYC)."]}